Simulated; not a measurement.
{"defect": "interstitial O", "place": "0.3 Å into the amorphous Hf₀.₅Zr₀.₅O₂ from interface 2, the first interface of SiO₂ with Hf₀.₅Zr₀.₅O₂", "stack": "Hf₀.₅Zr₀.₅O₂/SiO₂ on Si(001)", "series": ["interstitial O in a stack of Hf₀.₅Zr₀.₅O₂/SiO₂ on Si(001), by its depth at interface 2, the first interface of SiO₂ with Hf₀.₅Zr₀.₅O₂"], "model": "The clean cell has 289 atoms and is 10.9 × 10.9 Å in the plane. It repeats 16 Å of Si, 6 Å of amorphous SiO₂, 10 Å of amorphous Hf₀.₅Zr₀.₅O₂ and 6 Å of amorphous SiO₂, with no vacuum. The cell is a periodic stack of 16 Å of Si(001), at its own r²SCAN lattice in the plane, and 10 Å of amorphous Hf₀.₅Zr₀.₅O₂, of about 7.5 g/cm³, with 6 Å of amorphous SiO₂ between them on each side. The channel's two faces have 24 Si–O and 4 Si–H bonds, and 2 Si–Si between their own atoms. The film has just enough oxygen to close every shell. The learned potentials NEP89 and PET-MAD melted the film and cooled it over about 160 ps, with restraints that kept the faces' chosen bonds, the layers and a small dipole, and kept it from crystallising. It was chosen from several such quenches for a clean gap and a weak field in the channel, in r²SCAN, as HfO₂/SiO₂ on Si(001), whose elements were then changed. r²SCAN made and undid 12 defects in it, to let it settle, and relaxed its atoms and its period. A real interface has many local structures, and this is only one model.", "method": "Plane-wave PAW DFT in our DFT code, with waves that fade out about a cutoff of 510 eV and end at 561, the one k-point (¼, ¼, ¼) and 0.01 eV of Gaussian smearing. The meta-GGA r²SCAN and the screened hybrid HSE06 each relaxed all the atoms, at a fixed lattice. The learned potential PET-MAD, which knows no charge, relaxed 120 starts near this site and proposed 32 forms. Rough neutral single points, and then the relaxed states' orbitals, suggested which charges could be stable with the Fermi level between about -1.6 and 2.7 eV on HSE06's scale below. No charge past ±4 was tried, nor past ±2 in a cell that differs from the clean one only by an O atom or an added H. r²SCAN relaxed the likeliest forms, and some that were built by rule, with the charge 0, −1 or −2. In each charge that it held, it also relaxed any new form among the lowest two that another learned potential found from those forms and 32 or more distortions. That search had two rounds, whose starts and forms are counted together, repeats included. The second had more and other distortions, and handed up to twice as many forms to r²SCAN. HSE06 relaxed the lowest of them and further starts, with the charge 0, −1 or −2. Each charge's lowest state was then solved again, in every functional, with a free spin and a search for lower electronic states. A charge counts only if it stays at the defect. Its periodic images are removed by this study's own solution of Komsa and Pasquarello's model, with a Gaussian charge and a fitted dipole between layers of calculated permittivity, lined up at the far atoms. As a check, HSE06 relaxed each state again in a cell of twice the area, without that search. A layer's band edges are calculated apart, in the same functional on a k-mesh, and lined up by the potential at its inner atoms. They are the bulk material's, and lack a thin layer's confinement, though a monolayer's are those of the lone sheet. A crystal's have r²SCAN's shift from spin–orbit coupling, which nothing else has, and a glass's lie in the tails of its bands. No energy has vibrations or temperature.", "known_errors": "Against 10 measured levels of dangling bonds at Si and SiC under SiO₂, HSE06 was 0.58 eV off on average (28% of the gap). That failed our check, as it did no better between like cases than predicting no change. On Si its +1/0 levels were on average 0.31 eV too low (28%), and its 0/−1 levels 0.13 eV too high (12%). On SiC those of a C adatom over a second-layer C, which may not be the measured centre, were 2.01 eV too high (62%). Against 46 measured levels of main-group defects in bulk crystals, placed in the middle of such stacks' channels, HSE06 gave a value for 43, and was 0.13 eV off on average (7% of the gap). That missed our marks, but beat predicting no change between like cases. Against 24 measured levels of transition metals placed likewise, HSE06 was 0.18 eV off on average (13% of the gap). That passed our check. Against 9 measured levels in insulators, which are less surely assigned, HSE06 gave a value for 7, and was 0.54 eV off on average (8% of the insulator's calculated gap), mostly too low. That missed our marks, but beat predicting no change between like cases. Against 36 measured valence offsets at insulators, HSE06 was 0.73 eV off on average (36% of their size), mostly too low. That missed our marks, but beat predicting no change between like cases. HSE06's isotropic hyperfine couplings were a median of 22% from 9 measured ones. That missed our marks, but beat predicting no change between like cases. This stack's HSE06 barrier for holes from Si into amorphous SiO₂, as a mean over its interfaces, is 0.60 eV (13%) under the median of 4 laboratories' measurements. This stack's HSE06 barrier for electrons from the valence edge of Si into amorphous SiO₂, as a mean over its interfaces, is 0.63 eV (15%) under the median of 2 laboratories' measurements. A 4×4 k-mesh moved r²SCAN's formation energies of seven defects by up to 0.03 eV (about 1%) in a stack on Si that is 12 Å wide, and a Si vacancy's by 0.18 eV (about 5%) in one of 11 Å. The search for forms had one round unless the method says two, and it can miss a lower one, above all in a glass. After one round, a harder search put some charge over 0.1 eV lower in r²SCAN in 18 of 70 random defects, by 0.55 eV on average (19% of those formation energies) and up to 1.3. After two, a third round did so in 8 of 50 others, by 0.47 eV on average (23% of those formation energies) and up to 1.0. A state with fewer than two unpaired electrons had our DFT code's light search for lower electronic states, and its standard one lowered none of 180 such states. In 139 defects, VASP's r²SCAN levels on the same structures differed by 0.02 eV on average (0.8% of the first layer's HSE06 gap).", "notes": ["In HSE06's charge −2 the added atom has displaced one of the stack's own, which leaves O259 as the interstitial. ", "The defect may have further levels in its own layer's wider gap, since a charge whose orbital lies in the bands of Si can't be kept on it here.", "At a level outside the gap of Si, one of the two charges would in time give its carrier to those bands. It stays at the defect here, since this thin cell's gap is wider or its own atoms hold it."], "conventions": "Edges, levels and orbitals count from each functional's own valence edge of Si, where that layer comes nearest to the defect. A formation energy has the Fermi level there, and exchanges atoms with O₂ molecules. Atoms keep their numbers in the clean stack. The near atoms' places count from the defect's centre, with z across the layers. Each is at its periodic image nearest that, so a bond may cross the cell's edge. An IAO charge is an atom's charge in our DFT code's intrinsic atomic orbitals. A distortion includes any shift of whole layers against each other, which so small a cell can exaggerate.", "band_edges_eV": {"HSE06": {"Si": {"valence": 0.0, "conduction": 1.13}, "amorphous SiO₂": {"valence": -3.47, "conduction": 4.0}, "amorphous Hf₀.₅Zr₀.₅O₂": {"valence": -3.11, "conduction": 2.2}}, "HISS": {"Si": {"valence": 0.0, "conduction": 1.41}, "amorphous SiO₂": {"valence": -3.99, "conduction": 4.55}, "amorphous Hf₀.₅Zr₀.₅O₂": {"valence": -3.54, "conduction": 2.57}}, "TASK": {"Si": {"valence": 0.0, "conduction": 1.0}, "amorphous SiO₂": {"valence": -3.22, "conduction": 5.27}, "amorphous Hf₀.₅Zr₀.₅O₂": {"valence": -2.84, "conduction": 2.15}}, "r²SCAN": {"Si": {"valence": 0.0, "conduction": 0.76}, "amorphous SiO₂": {"valence": -2.88, "conduction": 3.48}, "amorphous Hf₀.₅Zr₀.₅O₂": {"valence": -2.63, "conduction": 1.59}}, "G₀W₀ from HSE06, in the bulk crystal, on HSE06's scale, with no like correction to the defect's levels": {"known_error": "G₀W₀'s edges aren't shown to be better than the hybrids'. It has no vertex terms or vibrations, its gap of Si is 1.41 eV, or 26% over the 1.12 measured at room temperature, and a start from r²SCAN made seven crystals' gaps 6 to 15% narrower.", "Si": {"valence": -0.55, "conduction": 0.86}}}, "lowest held charges as the Fermi level rises through the gap of Si": {"HSE06": ["−2"], "HISS": ["−2"], "TASK": ["−2"], "r²SCAN": ["−2"]}, "charge_transition_levels": [{"charges": "0/−2", "eV": {"HSE06": -0.9, "HISS": -0.76, "TASK": -1.52, "r²SCAN": -1.27}, "against Si": {"under the valence edge": ["HSE06", "HISS", "TASK", "r²SCAN"]}, "in_HSE06": {"both_charges_can_be_the_lowest": true, "mass_weighted_distortion_angstrom_root_u": 7.8, "note": "The two charges differ in their bonds, so the distortion and any relaxation energy include that rebonding, which may have a barrier.", "from the edges of Si, eV": {"over_valence": -0.9, "under_conduction": 2.02}, "from the edges of amorphous SiO₂, eV": {"over_valence": 2.58, "under_conduction": 4.89}, "from the edges of amorphous Hf₀.₅Zr₀.₅O₂, eV": {"over_valence": 2.21, "under_conduction": 3.1}, "eV in a cell of twice the area": -0.88}}], "charge_states": [{"charge": "0", "formation_energy_eV": {"HSE06": 1.29, "HISS": 1.28, "r²SCAN": 1.09}, "in_HSE06": {"net_spin_moment_mu_B": 0, "atoms": [{"atom": "O290", "bonds_angstrom": {"O259": 1.441, "Zr260": 2.056, "Hf253": 2.179}, "bond_angles_degrees": [84.4, 113.3, 134.7], "iao_charge": -0.39}, {"atom": "Hf253", "bonds_angstrom": {"O197": 2.002, "O195": 2.072, "O179": 2.08, "O231": 2.082, "O121": 2.108, "O290": 2.179}, "iao_charge": 1.55, "iao_charge_in_the_clean_stack": 1.56}, {"atom": "O259", "bonds_angstrom": {"O290": 1.441, "Si189": 1.707}, "bond_angles_degrees": [104.9], "iao_charge": -0.47, "iao_charge_in_the_clean_stack": -0.86}], "new_bonds_angstrom": {"Hf253–O290": 2.18, "O259–O290": 1.44, "Zr260–O290": 2.06}, "broken_bonds_angstrom": {"Hf253–O259": 3.05}, "largest_move_of_a_host_atom_angstrom": {"within 5 Å": 0.76, "beyond": 0.25}, "included_correction_for_periodic_images_eV": 0.0, "near_atoms_angstrom": {"O290": [0.0, 0.0, 0.0], "O259": [-0.85, -0.49, -1.05], "Zr260": [-0.75, 1.84, -0.52], "Hf253": [-0.06, -1.23, 1.8], "O121": [0.21, -2.46, 0.11], "Si189": [-0.28, -2.07, -1.38], "O183": [0.85, 2.2, 0.87], "O231": [1.98, -0.98, 1.47], "O195": [-2.08, -0.78, 1.66], "O221": [0.22, 2.06, -2.16], "O179": [0.52, 0.38, 2.99], "Hf285": [2.21, 1.08, 1.87], "O158": [-1.63, 2.16, 1.62], "O156": [0.89, -1.95, -2.44], "O132": [3.24, 0.4, -0.09], "O190": [-2.69, 1.9, -1.18], "O262": [-1.54, -2.81, -2.03], "O197": [0.2, -3.08, 2.51]}}, "change of HSE06's formation energy in a cell of twice the area, eV": 0.01, "higher_forms_without_the_electronic_search": {"r²SCAN": [{"eV_higher": 0.06, "net_spin_moment_mu_B": 0, "new_bonds_angstrom": {"O183–O259": 1.48, "Si189–O290": 1.6, "O259–Hf285": 2.24, "Zr260–O290": 1.99}, "broken_bonds_angstrom": {"Si189–O259": 3.28}}, {"eV_higher": 0.1, "net_spin_moment_mu_B": 0, "new_bonds_angstrom": {"Hf141–O259": 2.21, "Zr144–O179": 2.65, "O179–Zr245": 2.32, "O179–O259": 1.45, "Si189–O290": 1.66, "Hf253–O290": 2.23, "O259–Hf285": 2.23, "Zr260–O290": 2.13}, "broken_bonds_angstrom": {"O179–Hf253": 3.17, "O179–Hf285": 3.13, "Si189–O259": 4.69, "O259–Zr260": 3.93}}, {"eV_higher": 0.18, "net_spin_moment_mu_B": 0, "new_bonds_angstrom": {"Hf253–O290": 2.17, "O259–O290": 1.49, "Zr260–O290": 2.11}, "broken_bonds_angstrom": {"Hf253–O259": 3.17}}, {"eV_higher": 0.25, "net_spin_moment_mu_B": 0, "new_bonds_angstrom": {"O231–O290": 1.48, "Hf253–O290": 2.14, "Hf285–O290": 2.07}, "broken_bonds_angstrom": {"O132–Hf285": 3.4}}]}}, {"charge": "−2", "formation_energy_eV": {"HSE06": -0.5, "HISS": -0.24, "r²SCAN": -1.44}, "in_HSE06": {"net_spin_moment_mu_B": 0, "atoms": [{"atom": "O290", "bonds_angstrom": {"Si189": 1.597, "Zr260": 2.068}, "bond_angles_degrees": [141.2], "iao_charge": -0.9}, {"atom": "Si189", "bonds_angstrom": {"O290": 1.597, "O156": 1.62, "O262": 1.639, "O121": 1.649}, "bond_angles_degrees": [105.0, 108.5, 108.8, 110.1, 111.4, 112.8], "iao_charge": 1.76, "iao_charge_in_the_clean_stack": 1.79}, {"atom": "O259", "bonds_angstrom": {"Hf253": 1.959, "Zr260": 2.01, "Hf285": 2.118}, "bond_angles_degrees": [96.6, 118.1, 127.7], "iao_charge": -0.7, "iao_charge_in_the_clean_stack": -0.86}], "new_bonds_angstrom": {"Si189–O290": 1.6, "O190–Zr230": 2.59, "O259–Hf285": 2.12, "Zr260–O290": 2.07}, "broken_bonds_angstrom": {"Si189–O259": 2.95}, "largest_move_of_a_host_atom_angstrom": {"within 5 Å": 1.47, "beyond": 0.19}, "localised_orbitals": [{"eV": -2.52, "spin": "both", "filling": 1.0, "share_on_the_near_atoms": 0.69, "largest_shares": {"O290": 0.4, "O164": 0.08}}], "included_correction_for_periodic_images_eV": -0.33, "near_atoms_angstrom": {"O259": [0.5, 0.27, 0.51], "O290": [-1.03, -0.28, -1.33], "Zr260": [-0.68, 1.56, -0.47], "Hf253": [-0.04, -1.19, 1.71], "Si189": [-0.38, -1.74, -1.45], "O121": [0.18, -2.31, -0.01], "O195": [-2.08, -0.78, 1.63], "O183": [0.92, 2.52, 0.83], "Hf285": [2.02, 1.05, 1.76], "O231": [2.13, -1.13, 1.63], "O221": [0.19, 2.1, -2.15], "O158": [-1.6, 2.09, 1.62], "O179": [0.51, 0.35, 3.06], "O156": [0.82, -1.76, -2.53], "O132": [3.19, 0.36, -0.15], "O190": [-2.74, 1.95, -0.96], "O262": [-1.51, -2.76, -2.06]}}, "change of HSE06's formation energy in a cell of twice the area, eV": 0.04, "higher_forms_without_the_electronic_search": {"r²SCAN": [{"eV_higher": 0.49, "net_spin_moment_mu_B": 0, "new_bonds_angstrom": {"Si189–O290": 1.59, "O190–Zr230": 2.34, "Zr245–O249": 2.19, "O259–Hf285": 2.43, "Zr260–O290": 2.17, "O262–Si269": 1.62}, "broken_bonds_angstrom": {"O158–Zr230": 2.94, "Si189–O262": 3.17, "O249–Si269": 3.14}}, {"eV_higher": 1.08, "net_spin_moment_mu_B": 0, "new_bonds_angstrom": {"O121–Hf239": 2.23, "Zr144–O215": 2.4, "Si189–O290": 1.64, "Hf239–O290": 2.04}, "broken_bonds_angstrom": {"O132–Hf285": 3.22, "Si189–O259": 2.75, "O215–Hf239": 3.92, "Hf239–O273": 3.58, "Hf239–O286": 3.73}}]}}], "to_add_to_HSE06's_formation_energies_eV": {"with O from amorphous SiO₂ that is in equilibrium with the element Si": 4.29}, "charges_tried_and_not_held": {"HSE06": {"−1": "a hole lay in the stack's own filled states, wholly or in part"}, "r²SCAN": {"−1": "a hole lay in the stack's own filled states, wholly or in part"}}, "agreement_of_the_functionals": {"formation_energies_of_one_sign": "2 of 2"}, "run_times": ["r²SCAN relaxation in our DFT code, 17 runs (289 to 290 atoms): 153 to 1,484 s each on 16 vCPUs (AMD EPYC, AMD EPYC 9755, Intel Xeon, Intel Xeon 6975P-C).", "search of the defect's forms with the learned potential PET-MAD, 2 runs (290 atoms): 633 to 844 s each on 16 vCPUs (AMD EPYC).", "r²SCAN single point with a search for lower states in our DFT code, 3 runs (289 to 290 atoms): 189 to 225 s each on 32 vCPUs (AMD EPYC).", "r²SCAN rough single points on the proposed forms in our DFT code, 8 runs (290 atoms): 136 to 544 s each on 16 vCPUs (AMD EPYC, Intel Xeon).", "relaxations with a learned potential, and not DFT, 4 runs (290 atoms): 9 to 17 s each on one shared H100.", "HSE06 relaxation in our DFT code, 4 runs (289 to 290 atoms): 484 to 787 s each on 32 vCPUs (AMD EPYC, AMD EPYC 9755).", "HSE06 single point with a search for lower states in our DFT code, 3 runs (289 to 290 atoms): 1,316 to 2,820 s each on 32 vCPUs (AMD EPYC, Intel Xeon).", "HSE06 relaxation in our DFT code, 3 runs (290 to 579 atoms): 68 to 103 s each on one H100.", "HISS single point with a search for lower states in our DFT code, 3 runs (289 to 290 atoms): 1,542 to 2,114 s each on 32 vCPUs (AMD EPYC).", "TASK single point with a search for lower states in our DFT code, 3 runs (289 to 290 atoms): 173 to 278 s each on 32 vCPUs (AMD EPYC).", "HSE06 relaxation in our DFT code (578 atoms): 70 s on one H200."]}